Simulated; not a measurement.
{"property": "how strain changes a hop's barrier", "host": "SiGe ordered as zinc blende", "formula": "SiGe", "defect": "an interstitial Pt", "symbol": "Pt_i", "method": "Plane-wave PAW DFT, in a supercell of 256 sites with one k-point away from Γ, Gaussian smearing of 0.01 eV and no symmetry, at 0 K and without vibrations, dispersion or spin–orbit coupling. The starts are the lowest form and the highest saddle of the lowest path for long-range travel that a search with elastic bands had found in r²SCAN, without strain and with an older build. r²SCAN relaxed the atoms to 0.005 eV/Å without strain, and to 0.01 at each strain of the series. The saddle, to twice those forces, came from a minimum-mode search that tested its curvature and order once but not its ends, and was mostly followed by relaxations across that mode and our own Newton steps along it. HSE06 and PBEsol each moved the atoms again, without strain. Each method has its own lattice and elastic constants, and its cutoff's middle is 570 eV in r²SCAN, 390 eV in HSE06 and 390 eV in PBEsol. Each relaxed cell was searched for lower electronic states. A strained one starts from the unstrained structure and magnetic order, so another form may come lower under strain. Dipoles come from the stress less the perfect supercell's, averaged over the defect's own symmetry.", "known_error": "This kind missed its check against measurements. The main methods missed five measured migration volumes, all small, by 93% of their mean size on average. Only one was in a host with a gap, germanium, where r²SCAN has the right sign but over twice the size. No saddle's anisotropy was checked. A migration volume can depend on the supercell's size, mostly in oxides and Ge. In r²SCAN a larger supercell changed 13 of 77 migration volumes by over 10% and 0.5 Å³, with a median of 19% among those. Ten of them were among the 32 in oxides, and two among the five in Ge.", "definitions": "Strain and stress are positive in tension. The conventional cell's a lies along x and its b in the plane of x and y, and tensors are listed as xx, yy, zz, yz, xz and xy. The elastic dipole is minus the formation energy's slope in the strain, with the atoms' chemical potentials fixed. The relaxation volume is that energy's slope in the pressure, where 1 Å³ is 6.24 meV/GPa. It's the crystal's change of volume at a fixed number of sites. An atom's listed neighbours are only its nearest, and may leave out bonds that are over about a tenth longer. The barrier is the saddle's energy over the lowest form's, which needn't lie beside it, and leaves out the defect's formation. The migration dipole is the saddle's less the mean over the lowest form's orientations, and a positive migration volume means that pressure raises the barrier. Under biaxial strain the crystal is a film on the named plane with a free face, and under uniaxial stress a bar along the named direction with free sides, both by linear elasticity. Planes or directions that are alike in r²SCAN are listed apart where another method tells them apart. They may be alike only by chance. Otherwise that method's state has less symmetry, or a slight distortion was averaged away in r²SCAN, and then which of them is singled out is arbitrary. Slopes are for the printed orientation under each equivalent plane or direction. The series takes at each sign the one that lowers the energy most, as if the defect could turn, and does so for the form and the saddle separately, so it gives the easiest copy of this hop, which needn't be enough for long-range travel. The barrier's slopes hold only while a strain splits the lowest form's orientations by less than kT.", "notes": ["This charge needn't be the stable one at a given Fermi level."], "host_crystal": {"space_group": "F-43m", "a_b_c_Å": {"r²SCAN": [5.547, 5.547, 5.547], "HSE06": [5.551, 5.551, 5.551], "PBEsol": [5.54, 5.54, 5.54]}, "volume_per_atom_Å3": {"r²SCAN": 21.33, "HSE06": 21.38, "PBEsol": 21.25}, "bulk_modulus_GPa": {"r²SCAN": 84, "HSE06": 85, "PBEsol": 81}, "elastic_constants_in_r²SCAN_GPa": {"C11": 149, "C12": 52, "C44": 77}, "band_gap_eV": {"r²SCAN": 0.77, "HSE06": 1.1, "PBEsol": 0.46}, "gap_under_pressure_meV_per_GPa": {"r²SCAN": -17.6, "HSE06": -17.6, "PBEsol": -19.4}}, "lowest_form": {"charge": 0, "net_spin_μB": 0, "structure_in_r²SCAN": {"point_group_within_0.04_Å": "3m", "in_words": "One Pt lies between the sites, with 3 Si at 2.39 Å and 3 Ge at 2.51 Å.", "nearest_atoms_Å": ["Pt 0.00 0.00 0.00", "Si -2.09 0.82 -0.82", "Si 0.82 -2.09 -0.82", "Si 0.82 0.82 2.09", "Ge -0.64 2.34 0.64", "Ge 2.34 -0.64 0.64", "Ge -0.64 -0.64 -2.34"]}, "Bader_charges_and_volumes_in_r²SCAN": "Pt -1.13 e and 22.6 Å³; the perfect host's Ge -0.35 e and 23.4 Å³; the perfect host's Si +0.35 e and 19.2 Å³", "elastic_dipole_eV": {"r²SCAN": [8.3, 8.3, 8.3, 0.1, 0.1, -0.1], "HSE06": [8.0, 8.0, 8.0, 0.2, 0.2, -0.2], "PBEsol": [7.5, 7.5, 7.5, 0.2, 0.2, -0.2]}, "relaxation_volume_Å3": {"r²SCAN": 15.7, "HSE06": 15.0, "PBEsol": 14.8}}, "saddle": {"charge": 0, "net_spin_μB": 0, "structure_in_r²SCAN": {"point_group_within_0.04_Å": "m", "in_words": "One Pt lies between the sites, with 1 Ge at 2.39 Å, 3 Si at 2.50 to 2.53 Å and 3 Ge at 2.62 to 2.64 Å. The host's other largest moves are Ge by 0.42 Å and Si by 0.32 Å.", "nearest_atoms_Å": ["Pt 0.00 0.00 0.00", "Ge 1.40 -1.35 1.40", "Si -0.18 -2.48 -0.18", "Si -0.18 0.22 2.51", "Si 2.51 0.22 -0.18", "Ge -1.68 -1.09 -1.68", "Ge 1.12 1.71 -1.67", "Ge -1.67 1.71 1.12", "Si 2.72 -2.69 2.72"]}, "Bader_charges_and_volumes_in_r²SCAN": "Pt -0.83 e and 21.3 Å³", "elastic_dipole_eV": {"r²SCAN": [6.0, 6.2, 6.0, -2.8, 2.9, -2.8], "HSE06": [5.7, 6.1, 5.7, -2.4, 2.8, -2.4], "PBEsol": [5.1, 5.4, 5.4, -2.3, 2.5, -2.5]}, "relaxation_volume_Å3": {"r²SCAN": 11.5, "HSE06": 10.9, "PBEsol": 10.5}}, "hop": {"largest_moves_between_its_ends": "Pt by (1.6, 0.0, -1.6) Å", "barrier_eV": {"r²SCAN": 0.58, "HSE06": 0.55, "PBEsol": 0.41}, "migration_dipole_eV": {"r²SCAN": [-2.3, -2.1, -2.3, -2.8, 2.9, -2.8], "HSE06": [-2.3, -1.8, -2.3, -2.4, 2.8, -2.4], "PBEsol": [-2.4, -2.0, -2.0, -2.3, 2.5, -2.5]}, "migration_volume_Å3": {"r²SCAN": -4.2, "HSE06": -4.0, "PBEsol": -4.3}, "slopes_of_the_barrier": {"meV_per_%_of_biaxial_strain": {"(0 0 1)": {"r²SCAN": 28, "HSE06": 25, "PBEsol": 29}, "(0 1 0)": {"r²SCAN": 31, "HSE06": 33, "PBEsol": 29}, "(1 0 0)": {"r²SCAN": 28, "HSE06": 25, "PBEsol": 23}}, "meV_per_%_of_strain_under_uniaxial_stress": {"[1 1 0], [0 1 1]": {"r²SCAN": 43, "HSE06": 37, "PBEsol": 37}, "[1 -1 0], [0 1 -1], [1 0 1]": {"r²SCAN": -16, "HSE06": -13, "PBEsol": -12}, "[1 0 -1]": {"r²SCAN": 45, "HSE06": 45, "PBEsol": 40}}}, "classical_rates_with_an_assumed_prefactor_of_1e13_per_s": {"at_400_°C": {"log10_of_hops_per_s": {"r²SCAN": 8.7, "HSE06": 8.9, "PBEsol": 9.9}, "factor_at_1_GPa_of_pressure": {"r²SCAN": 1.6, "HSE06": 1.5, "PBEsol": 1.6}, "range_of_the_methods_in_decades": 1.2}, "at_1000_°C": {"log10_of_hops_per_s": {"r²SCAN": 10.7, "HSE06": 10.8, "PBEsol": 11.4}, "factor_at_1_GPa_of_pressure": {"r²SCAN": 1.3, "HSE06": 1.3, "PBEsol": 1.3}, "range_of_the_methods_in_decades": 0.7}}}, "agreement_of_the_methods": "Each of the defect's volumes and slopes has 3 methods. Of the 9 that aren't close to zero, they agree on every sign, and their range is a median 12% of the largest size.", "series_in_r²SCAN": {"hydrostatic_pressure": {"volume_change_%": [-1.5, 0.0, 1.5], "pressure_GPa": [1.31, 0.0, -1.22], "lowest_form": {"change_in_formation_energy_meV": [128, 0, -121], "mean_distance_from_Pt_to_its_3_nearest_Si_Å": [2.381, 2.389, 2.396]}, "saddle": {"change_in_formation_energy_meV": [93, 0, -89], "mean_distance_from_Pt_to_its_4_nearest_Ge_Å": [2.565, 2.573, 2.583]}, "barrier_eV": [0.544, 0.579, 0.611]}, "biaxial_strain_on_(0 0 1)_unless_another_is_named": {"strain_%": [-2.0, -1.0, 0.0, 1.0, 2.0], "stress_GPa": [-3.53, -1.7, 0.0, 1.59, 3.06], "volume_change_per_unit_strain": 1.3, "lowest_form": {"change_in_formation_energy_meV": [223, 110, 0, -106, -208], "mean_distance_from_Pt_to_its_3_nearest_Si_Å": [2.376, 2.383, 2.389, 2.395, 2.401]}, "saddle": {"plane": ["(0 1 0)", "(0 1 0)", null, "(0 0 1)", "(0 0 1)"], "change_in_formation_energy_meV": [132, 71, 0, -84, -177], "mean_distance_from_Pt_to_its_4_nearest_Ge_Å": [2.564, 2.569, 2.573, 2.584, 2.596]}, "barrier_eV": [0.489, 0.54, 0.579, 0.601, 0.61]}, "uniaxial_stress_along_[1 1 0]_unless_another_is_named": {"strain_%": [-1.0, 0.0, 1.0], "stress_GPa": [-1.63, 0.0, 1.55], "volume_change_per_unit_strain": 0.63, "lowest_form": {"direction": ["[1 1 0]", null, "[1 -1 0]"], "change_in_formation_energy_meV": [49, 0, -52], "mean_distance_from_Pt_to_its_3_nearest_Si_Å": [2.388, 2.389, 2.394]}, "saddle": {"direction": ["[1 0 -1]", null, "[1 -1 0]"], "change_in_formation_energy_meV": [3, 0, -70], "mean_distance_from_Pt_to_its_4_nearest_Ge_Å": [2.572, 2.573, 2.579]}, "barrier_eV": [0.533, 0.579, 0.562]}}, "run_times": ["r²SCAN relaxation and search for lower states of the perfect supercell, in the DFT code (256 atoms): 176 s on 32 vCPUs (AMD EPYC).", "r²SCAN relaxation and search for lower states, in the DFT code (257 atoms): 414 s on 32 vCPUs (AMD EPYC).", "r²SCAN relaxations and searches for lower states under strain of the perfect supercell, in the DFT code, 6 runs (256 atoms): 311 to 616 s each on 32 vCPUs (AMD EPYC, Intel Xeon).", "r²SCAN relaxations and searches for lower states under strain, in the DFT code (257 atoms): 3,254 s on 32 vCPUs (Intel Xeon).", "r²SCAN saddle search and search for lower states, in the DFT code (257 atoms): 2,344 s on 32 vCPUs (AMD EPYC).", "r²SCAN saddle searches and searches for lower states under strain, in the DFT code (257 atoms): 6,207 s on 32 vCPUs (AMD EPYC).", "HSE06 relaxation and search for lower states of the perfect supercell, in the DFT code (256 atoms): 55 s on one H200.", "HSE06 relaxation and search for lower states, in the DFT code (257 atoms): 61 s on one H200.", "HSE06 saddle search and search for lower states, in the DFT code (257 atoms): 62 s on one H200.", "PBEsol relaxation and search for lower states of the perfect supercell, in the DFT code (256 atoms): 169 s on 16 vCPUs (AMD EPYC).", "PBEsol relaxation and search for lower states, in the DFT code (257 atoms): 266 s on 16 vCPUs (Intel Xeon).", "PBEsol saddle search and search for lower states, in the DFT code (257 atoms): 1,475 s on 16 vCPUs (Intel Xeon)."]}